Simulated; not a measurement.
{"formula": "AuIrSe2", "space_group": "R-3m", "property": "electric field gradients and quadrupole couplings", "method": {"name": "r²SCAN", "program": "dft", "known_error": "These runs use's own PAW data, which differ from the ground state's."}, "notes": ["The gradients are for atoms at rest. Vzz is the tensor's principal value of largest size. A coupling is the size of eQVzz/h, for the isotope's tabulated quadrupole moment Q (Stone, IAEA, INDC(NDS)-0833, 2021).", "Spin–orbit coupling is left out, which can move the gradients at and beside Au and Ir. In our tests it moved some heavy elements' by next to nothing, and Bi's in Bi₂Se₃ by over half."], "values": {"sites": {"Au": {"Vzz_1e21_V_per_m2": -42.6, "asymmetry": 0.0, "Vzz_axis": "along c (towards a neighbouring Se)", "isotope": "197Au", "quadrupole_coupling_size_MHz": 563, "highest_NQR_line_MHz": 282}, "Ir": {"Vzz_1e21_V_per_m2": 14.0, "asymmetry": 0.0, "isotope": "191Ir", "quadrupole_coupling_size_MHz": 277, "highest_NQR_line_MHz": 139}, "Se": {"Vzz_1e21_V_per_m2": 5.43, "asymmetry": 0.0}}}, "structure": {"cell": {"a": 3.751, "c": 21.899}, "sites": [["Au", "3a", 0, 0, 0], ["Ir", "3b", 0, 0, 0.5], ["Se", "6c", 0, 0, 0.1107]], "relaxed_in": "r²SCAN", "starting_structure": "a calculated one from the Alexandria database"}, "ground_state": {"method": "r²SCAN", "program": "dft", "energy_above_hull_meV_per_atom": 36, "magnetic_order": "none"}, "notes_on_the_results": {"notes": ["By Löwdin's projections in the DFT code, Au's d orbitals hold 9.72 electrons, and dxy + dx²−y² − (dxz + dyz)/2 − dz² is +0.22, with z along the axis of Vzz. These counts move charge from anions to cations, so they compare only between sites with like neighbours, and to about 0.03 electron. A positive imbalance makes Vzz more positive, but uneven p orbitals, which aren't counted, often outweigh it.", "The gradient at Au is less sure than the known error says. Those of linear gold(I) were 11 to 38% too small, and those of square-planar gold(III) up to 1.9 mm/s off, most of all where the measured one is near zero.", "The gradient at Ir is less sure than the known error says.", "The remaining notes are on the crystal's structure and ground state.", "At its size, the gap in r²SCAN is typically 20 to 40% too narrow, by our tests, and can be under half the real one."]}, "run_times": {"this_property": ["r²SCAN single point with electric field gradients (4 atoms, 400 k-points): 8 s on 4 vCPUs (Intel Xeon).", "r²SCAN single point (4 atoms, 400 k-points): 6 s on 4 vCPUs (AMD EPYC).", "Together these used 56 vCPU-seconds."]}}